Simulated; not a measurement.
{"material": "amorphous SiO₂/largely crystalline HfO₂ with an oxide layer of 50% Mg and 50% U", "family": "dipole layers between amorphous silica and largely crystalline hafnia", "design": {"dopant": "U", "codopant": "Mg", "share": 50}, "added_cations_1e14_per_cm2": {"Mg": 3.63, "U": 3.63}, "method": "Learned potentials made this structure. NEP89 quenched the two films, and PET-MAD relaxed them, and then, with every mass set to 25 u, melted the middle of the stack at 5000 K, held it at 3200 K for 4.5 ps, cooled it to 1400 K in 9 ps and then to 100 K, and relaxed it. r²SCAN at 500 eV (PAW, Γ point, dipole correction) then relaxed it for up to 12 steps, towards 0.12 eV/Å. Atoms tagged 0 stayed where the potentials put them, and those tagged 2 moved as one body. The undoped stacks' and crystalline oxides' values were calculated beforehand in the DFT code, with the same PAW files. A threshold shift is the vacuum step of a blank, which is the same stack with a layer of HfO₂, less this stack's.", "check_against_measurements": "This method missed its check: for six elements, differences between mean shifts were 0.32 V off, where 0.25 was allowed and predicting no change gives 0.44. That supports a large change's direction, and not its size. The other quantities are unchecked. No measured shift was compared for U.", "limits": "There is no silicon channel, gate metal or fixed charge, and the layer was put at the interface by hand. The potentials have no explicit long-range electrostatics. PET-MAD's energies favour large dipoles more than r²SCAN's do, so it probably exaggerates differences between layers. The slab's free faces can set its gap. The melt's height is fixed by an assumed volume for each oxide, which the added thickness mostly repeats.", "note": "This is one small glass. Its step scatters from glass to glass by 0.6 to 1.2 V, depending on the layer, so only the mean of many is a prediction. A state's shares are as the DFT code divides it among the atoms, and another division would give other shares.", "zero_of_the_shifts": "The blank only adds HfO₂ to HfO₂, which should shift nothing, yet its vacuum step lies 0.26 ± 0.05 V from that of the stack with no layer, for an unknown cause. So the zero of these shifts is unsure by about that much, and those from the blank were mostly more negative than the measured ones.", "threshold_shift_of_all_cells_V": {"mean": -0.366, "standard_error": 0.068, "cells": 126, "mean_from_the_stack_with_no_layer": -0.092}, "r2SCAN": {"vacuum_step_hafnia_less_silica_eV": -1.934, "slab_gap_eV": 1.151, "highest_filled_state_shares": {"Si": 0.05, "O": 0.93, "Hf": 0.0, "U": 0.0, "Mg": 0.02}, "lowest_empty_state_shares": {"Si": 0.0, "O": 0.08, "Hf": 0.0, "U": 0.92, "Mg": 0.0}, "threshold_shift_V": 0.002, "largest_force_left_eV_per_angstrom": 0.108, "dopants": {"Mg": {"effective_coordination_number": 4.18, "oxygen_bond_angstrom": 1.995, "share_of_its_oxygens_on_Si": 0.59, "share_of_its_oxygens_on_Hf": 0.18}, "U": {"effective_coordination_number": 4.11, "oxygen_bond_angstrom": 1.979, "share_of_its_oxygens_on_Si": 0.11, "share_of_its_oxygens_on_Hf": 0.58}}, "Si_O_Si_bridges": 42, "oxygens_on_one_Si": 12, "O_O_bonds": 0}, "structure_from_the_learned_potentials": {"cell_angstrom": [10.5, 10.5, 29.0], "elements": "Si O O O O Si Si O O O Si O Si O O Si Si O Si Si O O O O O O O Si O O Si O O O O O O O Si O Si Si O O Si O Si O O O O Si O O O O Si O O O Si O O Si O O Si O O Si Si Si O Hf Hf O O O O O O O O Hf O Hf O O O O O Hf O Hf O Hf O O O O O Hf Hf O O Hf Hf O O O O O Hf Hf O O O O Hf Hf O O O O Hf Hf O O O O Hf Hf O O Hf Hf O Hf Hf O O O Hf O U O U O O O O O U Mg O O O O O O Mg U O O O Mg O Mg", "tags": "000001011011011100101010101100101100001101100101011011011110000110100100221222121111112221212121122121112212111222111122122112111222222112212211111111111111111111111111", "positions_angstrom": [[2.89, 8.423, 5.625], [7.888, 6.806, 5.973], [8.286, 2.009, 6.951], [9.665, 8.575, 5.477], [4.387, 8.602, 5.049], [7.0, 4.194, 11.507], [6.776, 9.222, 8.506], [2.578, 4.776, 10.562], [4.325, 2.072, 13.741], [8.072, 8.752, 7.642], [9.387, 0.894, 12.624], [10.265, 6.021, 10.406], [1.938, 3.24, 6.692], [7.062, 0.045, 9.457], [2.041, 2.534, 16.413], [9.175, 5.066, 9.654], [1.843, 8.073, 8.166], [3.144, 2.26, 6.212], [7.464, 1.338, 14.863], [1.388, 6.0, 6.167], [6.243, 2.889, 10.696], [4.971, 0.527, 5.46], [7.532, 8.205, 14.166], [1.742, 9.541, 5.267], [9.636, 3.5, 9.698], [8.966, 5.626, 8.161], [7.739, 5.142, 10.427], [9.539, 3.68, 13.311], [0.643, 9.047, 7.625], [0.4, 2.81, 6.388], [10.352, 2.041, 9.911], [2.182, 4.626, 5.929], [6.623, 2.758, 14.867], [5.955, 5.018, 12.439], [7.006, 9.18, 5.214], [5.868, 2.868, 5.904], [1.496, 6.551, 7.698], [10.315, 5.756, 5.869], [8.49, 8.625, 12.891], [6.128, 8.387, 9.761], [8.16, 8.385, 6.048], [4.971, 2.725, 15.024], [8.143, 3.594, 12.477], [10.125, 0.452, 5.997], [8.85, 5.644, 6.538], [4.0, 2.728, 9.913], [0.329, 9.528, 6.087], [2.146, 8.143, 9.696], [4.987, 1.571, 7.963], [1.386, 2.31, 10.429], [1.604, 0.663, 14.289], [9.874, 1.693, 6.969], [9.559, 1.117, 11.015], [3.147, 0.334, 17.723], [2.157, 7.042, 5.189], [8.59, 1.815, 15.977], [6.368, 9.722, 10.762], [10.444, 4.843, 12.677], [7.908, 1.08, 13.34], [5.635, 9.435, 7.379], [4.702, 1.822, 6.371], [6.578, 3.609, 8.265], [3.113, 8.473, 7.242], [10.451, 6.328, 12.015], [9.182, 7.245, 12.424], [1.97, 3.516, 8.277], [2.459, 3.411, 9.817], [10.328, 1.296, 8.454], [8.047, 4.34, 6.074], [5.498, 2.662, 9.145], [7.188, 3.207, 6.796], [5.518, 9.542, 5.766], [3.498, 2.032, 22.123], [10.497, 0.562, 23.516], [2.779, 4.378, 16.63], [6.993, 2.032, 22.127], [5.243, 4.519, 23.893], [5.248, 6.96, 23.944], [5.359, 3.312, 20.218], [5.249, 9.769, 23.889], [1.877, 5.592, 15.369], [0.398, 7.56, 17.512], [5.03, 0.615, 19.649], [3.333, 9.808, 19.774], [6.694, 0.079, 15.468], [0.092, 4.445, 19.718], [10.494, 4.56, 21.936], [10.492, 7.283, 22.131], [0.003, 9.811, 21.932], [3.547, 8.311, 18.318], [1.75, 9.766, 23.887], [9.242, 1.098, 17.694], [3.495, 4.56, 21.937], [5.276, 7.251, 18.496], [10.496, 2.034, 22.13], [6.947, 4.676, 19.778], [3.649, 5.81, 17.982], [3.496, 7.281, 22.133], [8.744, 4.519, 23.891], [8.705, 3.817, 20.271], [7.0, 7.279, 22.124], [3.538, 4.615, 19.863], [7.17, 8.76, 16.104], [9.356, 4.136, 14.844], [1.75, 1.708, 23.939], [3.498, 0.562, 23.514], [1.729, 1.901, 18.572], [8.742, 6.964, 23.951], [7.113, 5.397, 15.082], [1.839, 8.436, 20.198], [8.537, 8.899, 20.182], [3.502, 9.806, 21.932], [6.996, 5.813, 23.52], [8.744, 3.149, 22.418], [6.701, 3.692, 17.959], [9.288, 4.837, 17.274], [1.919, 5.781, 20.166], [9.848, 6.386, 19.604], [6.995, 0.564, 23.518], [8.745, 8.399, 22.415], [1.988, 0.683, 20.024], [1.743, 4.516, 23.892], [8.75, 9.772, 23.884], [6.558, 8.879, 18.14], [5.43, 2.162, 18.371], [1.745, 8.397, 22.415], [0.61, 0.496, 17.401], [4.492, 4.29, 15.312], [0.046, 7.205, 14.783], [5.244, 1.712, 23.946], [5.245, 3.152, 22.418], [5.249, 8.397, 22.417], [1.74, 6.958, 23.945], [6.996, 9.809, 21.935], [10.491, 5.812, 23.521], [6.727, 10.011, 19.845], [1.752, 3.306, 20.246], [1.746, 3.15, 22.416], [3.493, 5.811, 23.523], [5.154, 5.851, 19.995], [8.744, 1.712, 23.945], [6.997, 4.557, 21.936], [1.955, 7.085, 18.688], [8.776, 9.62, 17.327], [2.387, 0.334, 15.865], [2.545, 8.924, 15.427], [5.649, 6.158, 14.32], [5.202, 0.037, 11.414], [4.095, 6.926, 13.72], [8.496, 7.231, 16.611], [7.266, 6.46, 18.86], [1.214, 4.954, 17.867], [10.225, 5.87, 16.0], [7.83, 3.84, 16.221], [1.376, 6.982, 12.362], [7.413, 1.104, 18.752], [7.495, 9.208, 11.787], [5.65, 7.38, 16.237], [3.551, 3.151, 18.402], [9.642, 9.82, 13.05], [2.363, 6.617, 10.71], [9.005, 7.809, 18.53], [10.189, 2.185, 13.238], [10.295, 2.583, 18.649], [5.239, 8.576, 20.268], [4.706, 1.776, 11.883], [4.822, 1.916, 16.426], [2.066, 7.33, 14.231]]}, "structure_after_r2SCAN": {"cell_angstrom": [10.5, 10.5, 29.0], "elements": "Si O O O O Si Si O O O Si O Si O O Si Si O Si Si O O O O O O O Si O O Si O O O O O O O Si O Si Si O O Si O Si O O O O Si O O O O Si O O O Si O O Si O O Si O O Si Si Si O Hf Hf O O O O O O O O Hf O Hf O O O O O Hf O Hf O Hf O O O O O Hf Hf O O Hf Hf O O O O O Hf Hf O O O O Hf Hf O O O O Hf Hf O O O O Hf Hf O O Hf Hf O Hf Hf O O O Hf O U O U O O O O O U Mg O O O O O O Mg U O O O Mg O Mg", "tags": "000001011011011100101010101100101100001101100101011011011110000110100100221222121111112221212121122121112212111222111122122112111222222112212211111111111111111111111111", "positions_angstrom": [[2.89, 8.423, 5.625], [7.888, 6.806, 5.973], [8.286, 2.009, 6.951], [9.665, 8.575, 5.477], [4.387, 8.602, 5.049], [7.031, 4.096, 11.455], [6.776, 9.222, 8.506], [2.634, 4.761, 10.549], [4.265, 1.99, 13.613], [8.072, 8.752, 7.642], [9.436, 0.809, 12.582], [10.304, 5.954, 10.363], [1.938, 3.24, 6.692], [7.029, 0.05, 9.461], [2.019, 2.427, 16.208], [9.184, 5.026, 9.63], [1.843, 8.073, 8.166], [3.144, 2.26, 6.212], [7.44, 1.24, 14.741], [1.388, 6.0, 6.167], [6.27, 2.812, 10.662], [4.971, 0.527, 5.46], [7.557, 8.108, 14.063], [1.742, 9.541, 5.267], [9.628, 3.461, 9.692], [8.966, 5.626, 8.161], [7.756, 5.097, 10.422], [9.567, 3.594, 13.25], [0.643, 9.047, 7.625], [0.4, 2.81, 6.388], [10.377, 2.021, 9.904], [2.182, 4.626, 5.929], [6.601, 2.655, 14.73], [5.959, 4.912, 12.381], [7.006, 9.18, 5.214], [5.868, 2.868, 5.904], [1.496, 6.551, 7.698], [10.315, 5.756, 5.869], [8.539, 8.55, 12.81], [6.147, 8.363, 9.752], [8.16, 8.385, 6.048], [4.956, 2.635, 14.867], [8.167, 3.506, 12.434], [10.125, 0.452, 5.997], [8.85, 5.644, 6.538], [4.014, 2.698, 9.911], [0.329, 9.528, 6.087], [2.163, 8.148, 9.692], [4.987, 1.571, 7.963], [1.402, 2.309, 10.432], [1.672, 0.472, 14.06], [9.874, 1.693, 6.969], [9.61, 1.059, 10.988], [3.141, 0.22, 17.573], [2.157, 7.042, 5.189], [8.554, 1.705, 15.866], [6.385, 9.685, 10.756], [10.472, 4.76, 12.629], [7.932, 0.987, 13.242], [5.635, 9.435, 7.379], [4.702, 1.822, 6.371], [6.578, 3.609, 8.265], [3.113, 8.473, 7.242], [10.482, 6.246, 11.963], [9.208, 7.165, 12.347], [1.97, 3.516, 8.277], [2.475, 3.398, 9.808], [10.328, 1.296, 8.454], [8.047, 4.34, 6.074], [5.515, 2.645, 9.125], [7.188, 3.207, 6.796], [5.518, 9.542, 5.766], [3.459, 1.831, 21.951], [10.458, 0.36, 23.344], [2.811, 4.23, 16.467], [6.954, 1.83, 21.955], [5.203, 4.318, 23.721], [5.209, 6.759, 23.772], [5.319, 3.12, 20.045], [5.21, 9.567, 23.717], [1.905, 5.502, 15.257], [0.356, 7.401, 17.384], [4.995, 0.433, 19.494], [3.287, 9.656, 19.596], [6.65, -0.016, 15.336], [0.038, 4.266, 19.545], [10.455, 4.358, 21.764], [10.453, 7.082, 21.958], [-0.036, 9.61, 21.76], [3.52, 8.159, 18.148], [1.711, 9.565, 23.715], [9.234, 0.92, 17.531], [3.456, 4.359, 21.765], [5.235, 7.084, 18.364], [10.456, 1.833, 21.958], [6.902, 4.474, 19.622], [3.624, 5.646, 17.847], [3.456, 7.08, 21.961], [8.704, 4.318, 23.719], [8.664, 3.625, 20.099], [6.961, 7.078, 21.952], [3.501, 4.444, 19.713], [7.161, 8.673, 15.962], [9.352, 4.042, 14.786], [1.71, 1.506, 23.767], [3.459, 0.36, 23.342], [1.709, 1.736, 18.394], [8.702, 6.762, 23.778], [7.078, 5.274, 14.959], [1.814, 8.266, 20.033], [8.52, 8.718, 20.004], [3.462, 9.604, 21.76], [6.957, 5.612, 23.348], [8.705, 2.948, 22.246], [6.641, 3.515, 17.801], [9.224, 4.737, 17.227], [1.872, 5.601, 19.988], [9.814, 6.237, 19.497], [6.955, 0.362, 23.346], [8.706, 8.198, 22.243], [1.914, 0.502, 19.834], [1.704, 4.314, 23.72], [8.71, 9.571, 23.711], [6.583, 8.672, 18.01], [5.381, 1.977, 18.209], [1.706, 8.196, 22.243], [0.61, 0.376, 17.123], [4.5, 4.207, 15.17], [0.014, 7.025, 14.677], [5.204, 1.511, 23.774], [5.206, 2.95, 22.246], [5.209, 8.196, 22.244], [1.7, 6.757, 23.773], [6.957, 9.608, 21.763], [10.452, 5.61, 23.349], [6.691, 9.85, 19.696], [1.707, 3.135, 20.059], [1.707, 2.948, 22.244], [3.454, 5.61, 23.351], [5.129, 5.674, 19.851], [8.704, 1.511, 23.773], [6.958, 4.356, 21.764], [1.933, 6.934, 18.543], [8.759, 9.467, 17.155], [2.427, 0.25, 15.663], [2.525, 8.824, 15.298], [5.648, 6.06, 14.194], [5.21, -0.06, 11.462], [4.109, 6.836, 13.599], [8.457, 7.076, 16.47], [7.224, 6.242, 18.672], [1.172, 4.816, 17.667], [10.288, 5.705, 15.938], [7.813, 3.721, 16.126], [1.397, 6.912, 12.304], [7.37, 0.922, 18.58], [7.57, 9.174, 11.716], [5.63, 7.273, 16.063], [3.509, 3.001, 18.233], [9.685, 9.737, 13.032], [2.399, 6.601, 10.664], [8.917, 7.588, 18.378], [10.216, 2.099, 13.231], [10.267, 2.414, 18.468], [5.211, 8.397, 20.093], [4.61, 1.689, 11.755], [4.766, 1.812, 16.254], [2.059, 7.246, 14.133]]}, "run_times": ["melt and quench of 2 cells with the learned potential PET-MAD, 64 runs (168 atoms): 2,465 to 4,937 s each on 4 vCPUs (AMD EPYC, Intel Xeon).", "r²SCAN relaxation, 128 runs (168 atoms): 427 to 2,432 s each on 16 vCPUs (AMD EPYC, Intel Xeon).", "HSE06 single point, 4 runs (168 atoms): 837 to 1,033 s each on 16 vCPUs (AMD EPYC)."]}